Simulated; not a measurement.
{"material": "amorphous Hf₀.₈Sr₀.₂O₁.₈ on 4H-SiC", "family": "amorphous insulators on GaN and silicon carbide", "design": {"channel": "4H-SiC", "host": "Hf", "guest": "Sr", "share": 0.2, "nitrogen": 0}, "what": "one cell of amorphous Hf₀.₈Sr₀.₂O₁.₈", "formula": "Hf28Sr7O63", "method": "Quenched from the melt with the learned potential PET-MAD, which also gave the vibrations, and relaxed with its cell in r²SCAN (our DFT code). The gap with vibrations is from one snapshot, so its difference from the gap at rest is noisy. A gap is at Γ. It passes over one filled level for every 20 anions, and up to as many empty ones that are spread over fewer than ten atoms. The optical permittivity is from r²SCAN in VASP.", "check_against_measurements": {"summary": "Barriers for holes were compared with 18 photoemission values from three groups, mostly of simple oxides on GaN. A change of insulator within one group's values was 0.63 eV off, against 1.03 eV for predicting no change, but among the metal oxides alone it was hardly better than predicting no change. Barriers for electrons failed the same check (1.6 eV off, no better than no change), and oxynitrides, the interface's own dipole and the other properties are unchecked.", "properties": {"barrier for holes": {"bar": "missed, with an error in a change of 0.63 eV, where 0.5 was allowed and predicting no change gives 1.03", "least_change_taken_as_resolved": "0.65 eV"}}, "failed": {"barrier for electrons": "an error in a change of 1.63 eV, against a bar of 0.50 and 1.60 for predicting no change"}}, "known_limit": "Against 12 measured cases on GaN and SiC, ten of this method's conduction edges were within about 0.8 eV, as often high as low. MgO's was about 3 eV too low, and that of an oxide of Al and Ti 1.5 eV too high. So a change in the barrier for electrons between insulators was no better than predicting none.", "caveats": ["By our own rule, a cell is partly crystallised if its cations' strongest Bragg peak is over half a perfect crystal's. Glassy ones have 0.15 to 0.4 of it, and some lie between.", "The hybrid's gaps of these glasses can miss those of real films by about 2 eV either way. Silica's is 9.9 eV against a measured 8.9 (Afanas'ev and Stesmans, 2000), and MgO's barriers on GaN are 2.3 eV for holes and 0.1 for electrons, against a measured 1.2 and 2.8 (Supardan and colleagues, 2019)."], "quench_ps": 13.8, "partly_crystallised": false, "density_g_cm3": 7.964, "optical_permittivity_zz": 3.924, "gap_ev": {"r2scan": 4.702, "hse06": 5.729, "dielectric_dependent_pbe0": 6.519, "dielectric_dependent_pbe0_with_vibrations": 6.376}, "cations": {"Hf": {"anions_around": 5.893, "median_bond_angstrom": 2.088}, "Sr": {"anions_around": 7.0, "median_bond_angstrom": 2.625}}, "largest_force_left_ev_angstrom": 0.051, "structure_from_learned_potential": {"lattice_angstrom": [[11.147, 0.0, 0.0], [0.0, 11.147, 0.0], [0.0, 0.0, 11.147]], "sites_fractional": [["Hf", 0.1892, 0.0362, 0.8589], ["O", 0.5363, 0.341, 0.0901], ["O", 0.0695, 0.0901, 0.2271], ["O", 0.2285, 0.4833, 0.7822], ["Hf", 0.0263, 0.145, 0.5899], ["Hf", 0.6041, 0.3889, 0.9232], ["Sr", 0.3113, 0.2916, 0.6999], ["Hf", 0.7382, 0.225, 0.7295], ["O", 0.0292, 0.8672, 0.4479], ["O", 0.2971, 0.8998, 0.5404], ["O", 0.4566, 0.912, 0.9942], ["Hf", 0.1664, 0.776, 0.5455], ["O", 0.277, 0.1781, 0.286], ["O", 0.2988, 0.9002, 0.7883], ["O", 0.8694, 0.597, 0.1843], ["Hf", 0.8487, 0.5271, 0.0198], ["Hf", 0.9503, 0.0015, 0.3332], ["O", 0.1749, 0.4063, 0.2955], ["Hf", 0.8744, 0.959, 0.8243], ["Sr", 0.7832, 0.5973, 0.7152], ["O", 0.6068, 0.047, 0.1002], ["O", 0.2236, 0.6543, 0.4315], ["O", 0.3777, 0.747, 0.1152], ["O", 0.6726, 0.5573, 0.9688], ["Sr", 0.5977, 0.3776, 0.4737], ["Hf", 0.9589, 0.4185, 0.5476], ["O", 0.2409, 0.6834, 0.6798], ["O", 0.3807, 0.459, 0.5632], ["Hf", 0.1035, 0.6115, 0.7842], ["Hf", 0.043, 0.508, 0.2184], ["Hf", 0.8828, 0.8452, 0.5652], ["O", 0.4809, 0.4382, 0.8047], ["O", 0.8439, 0.133, 0.8399], ["O", 0.792, 0.3479, 0.0421], ["Hf", 0.7943, 0.5766, 0.3668], ["Hf", 0.1013, 0.2397, 0.3389], ["O", 0.7682, 0.7269, 0.4888], ["Hf", 0.6424, 0.055, 0.4298], ["O", 0.607, 0.2143, 0.8642], ["O", 0.4363, 0.6834, 0.8557], ["Hf", 0.7513, 0.934, 0.1482], ["O", 0.127, 0.1633, 0.7399], ["O", 0.3873, 0.1195, 0.5667], ["O", 0.9014, 0.2684, 0.6421], ["O", 0.447, 0.793, 0.3398], ["Sr", 0.5448, 0.58, 0.1624], ["Hf", 0.3086, 0.4728, 0.3976], ["O", 0.9447, 0.1729, 0.4208], ["O", 0.9749, 0.5298, 0.3961], ["O", 0.431, 0.3539, 0.3386], ["O", 0.9226, 0.6284, 0.8928], ["O", 0.8239, 0.0916, 0.2188], ["Hf", 0.316, 0.0379, 0.4188], ["O", 0.1704, 0.6949, 0.9268], ["Hf", 0.4919, 0.8988, 0.1869], ["Hf", 0.3913, 0.5745, 0.7156], ["O", 0.659, 0.1806, 0.5738], ["O", 0.1478, 0.0902, 0.4619], ["O", 0.5543, 0.9336, 0.5397], ["O", 0.8101, 0.8957, 0.9798], ["O", 0.213, 0.9294, 0.0196], ["O", 0.9876, 0.4939, 0.6982], ["O", 0.5639, 0.9809, 0.7942], ["O", 0.5162, 0.6714, 0.6084], ["O", 0.0182, 0.4609, 0.046], ["Hf", 0.5067, 0.0796, 0.9419], ["O", 0.9645, 0.3251, 0.2427], ["Hf", 0.2237, 0.0689, 0.1342], ["Hf", 0.5746, 0.7578, 0.4647], ["O", 0.7394, 0.392, 0.7898], ["Hf", 0.4753, 0.2255, 0.2227], ["O", 0.6258, 0.7948, 0.1199], ["Hf", 0.7935, 0.2757, 0.2103], ["O", 0.1258, 0.6662, 0.1967], ["O", 0.3652, 0.1127, 0.821], ["O", 0.7363, 0.4231, 0.2939], ["Hf", 0.279, 0.731, 0.2652], ["O", 0.2752, 0.9275, 0.2593], ["O", 0.7874, 0.4792, 0.5267], ["Sr", 0.0056, 0.2889, 0.9016], ["O", 0.4739, 0.0576, 0.3228], ["O", 0.0151, 0.7334, 0.645], ["O", 0.3645, 0.5725, 0.2695], ["O", 0.9428, 0.0005, 0.6501], ["O", 0.6394, 0.2107, 0.3136], ["O", 0.6155, 0.6105, 0.3645], ["O", 0.1515, 0.1555, 0.9904], ["Hf", 0.3218, 0.7896, 0.9418], ["O", 0.3885, 0.1318, 0.0844], ["O", 0.8079, 0.9778, 0.4553], ["Hf", 0.4261, 0.9825, 0.679], ["O", 0.0399, 0.9326, 0.8633], ["O", 0.7914, 0.829, 0.7262], ["Sr", 0.6244, 0.7872, 0.8975], ["O", 0.1116, 0.3194, 0.514], ["O", 0.905, 0.8709, 0.22], ["Sr", 0.0176, 0.793, 0.045], ["O", 0.6468, 0.9124, 0.3065]]}, "structure_after_r2scan": {"lattice_angstrom": [[11.233, -0.028, 0.129], [-0.028, 11.216, 0.209], [0.129, 0.209, 10.96]], "sites_fractional": [["Hf", 0.1885, 0.0319, 0.8604], ["O", 0.5344, 0.3465, 0.0928], ["O", 0.0752, 0.0895, 0.2296], ["O", 0.2249, 0.4797, 0.7903], ["Hf", 0.028, 0.1438, 0.5935], ["Hf", 0.6034, 0.3902, 0.9206], ["Sr", 0.3147, 0.2921, 0.7098], ["Hf", 0.7395, 0.2274, 0.7274], ["O", 0.0314, 0.8796, 0.4474], ["O", 0.2944, 0.9017, 0.5436], ["O", 0.451, 0.9104, 0.9982], ["Hf", 0.1626, 0.778, 0.5487], ["O", 0.2796, 0.1773, 0.2791], ["O", 0.2958, 0.8975, 0.7907], ["O", 0.8762, 0.6053, 0.1732], ["Hf", 0.8471, 0.5286, 0.0157], ["Hf", 0.9439, 0.0069, 0.3299], ["O", 0.1804, 0.4041, 0.2693], ["Hf", 0.8715, 0.9576, 0.8254], ["Sr", 0.785, 0.5977, 0.7074], ["O", 0.6089, 0.0394, 0.0956], ["O", 0.2077, 0.6523, 0.4383], ["O", 0.3784, 0.7393, 0.1198], ["O", 0.6727, 0.5564, 0.9629], ["Sr", 0.5938, 0.3848, 0.4711], ["Hf", 0.9638, 0.421, 0.5423], ["O", 0.2393, 0.6825, 0.6827], ["O", 0.3779, 0.4615, 0.5677], ["Hf", 0.102, 0.6075, 0.7905], ["Hf", 0.0483, 0.507, 0.206], ["Hf", 0.8826, 0.8465, 0.5649], ["O", 0.4759, 0.4379, 0.809], ["O", 0.8396, 0.1293, 0.84], ["O", 0.793, 0.3467, 0.0348], ["Hf", 0.7993, 0.5796, 0.3596], ["Hf", 0.1057, 0.2423, 0.3306], ["O", 0.7764, 0.7251, 0.4862], ["Hf", 0.639, 0.0564, 0.4331], ["O", 0.6064, 0.2165, 0.8643], ["O", 0.4323, 0.6826, 0.8589], ["Hf", 0.7475, 0.9308, 0.1514], ["O", 0.1295, 0.1635, 0.7405], ["O", 0.3967, 0.1183, 0.5635], ["O", 0.9092, 0.2707, 0.6437], ["O", 0.446, 0.7866, 0.3465], ["Sr", 0.5386, 0.5771, 0.1668], ["Hf", 0.2926, 0.4595, 0.4089], ["O", 0.9528, 0.1742, 0.4232], ["O", 0.9775, 0.5284, 0.3824], ["O", 0.4205, 0.3471, 0.3489], ["O", 0.9199, 0.6311, 0.8853], ["O", 0.8196, 0.0938, 0.217], ["Hf", 0.3163, 0.0399, 0.4215], ["O", 0.1662, 0.6957, 0.9294], ["Hf", 0.4889, 0.8962, 0.1907], ["Hf", 0.3893, 0.5761, 0.719], ["O", 0.6632, 0.1812, 0.573], ["O", 0.16, 0.1099, 0.4715], ["O", 0.5537, 0.9295, 0.5435], ["O", 0.8078, 0.8876, 0.9834], ["O", 0.2101, 0.9256, 0.024], ["O", 0.9908, 0.4986, 0.6898], ["O", 0.5653, 0.9796, 0.7941], ["O", 0.5213, 0.6678, 0.6115], ["O", 0.017, 0.4634, 0.0319], ["Hf", 0.5079, 0.0763, 0.9408], ["O", 0.963, 0.3236, 0.2364], ["Hf", 0.2291, 0.0655, 0.1337], ["Hf", 0.5802, 0.7581, 0.4616], ["O", 0.7343, 0.3937, 0.779], ["Hf", 0.4696, 0.2282, 0.2257], ["O", 0.623, 0.7921, 0.1265], ["Hf", 0.7916, 0.2793, 0.2079], ["O", 0.1324, 0.6641, 0.1926], ["O", 0.3666, 0.1067, 0.8209], ["O", 0.7378, 0.43, 0.2827], ["Hf", 0.2782, 0.725, 0.2733], ["O", 0.2828, 0.9251, 0.2628], ["O", 0.7924, 0.4761, 0.5196], ["Sr", 0.0047, 0.2841, 0.9046], ["O", 0.4759, 0.0558, 0.322], ["O", 0.0131, 0.7379, 0.6496], ["O", 0.3626, 0.5696, 0.2889], ["O", 0.9455, 0.9992, 0.6493], ["O", 0.6354, 0.2156, 0.313], ["O", 0.6215, 0.6116, 0.365], ["O", 0.1568, 0.1532, 0.9893], ["Hf", 0.3179, 0.7851, 0.9475], ["O", 0.3935, 0.1325, 0.0832], ["O", 0.8038, 0.9816, 0.4589], ["Hf", 0.4274, 0.9808, 0.681], ["O", 0.0353, 0.9371, 0.8684], ["O", 0.7888, 0.831, 0.7267], ["Sr", 0.6218, 0.7841, 0.9001], ["O", 0.1263, 0.3428, 0.4962], ["O", 0.902, 0.8742, 0.2236], ["Sr", 0.0129, 0.7912, 0.0496], ["O", 0.6447, 0.9084, 0.3144]]}, "run_times": ["r²SCAN and HSE06 on the channel's crystal in our DFT code (8 atoms): 8 s on 16 vCPUs (Intel Xeon).", "melt, quench and vibrations of the glass with PET-MAD, 6 runs (98 atoms): 1,876 to 2,606 s each on 4 vCPUs (AMD EPYC).", "r²SCAN relaxation of the glass in our DFT code, 6 runs (98 atoms): 123 to 429 s each on 16 vCPUs (AMD EPYC, Intel Xeon).", "levels of the glass in our DFT code, once with HSE06 and twice with dielectric-dependent PBE0, 6 runs (98 atoms): 647 to 1,351 s each on 16 vCPUs (AMD EPYC, Intel Xeon).", "melt and quench of the insulator on the channel with PET-MAD, 10 runs (278 atoms): 771 to 1,670 s each on 16 vCPUs (AMD EPYC, Intel Xeon).", "r²SCAN relaxation of the stack in our DFT code, 10 runs (374 atoms): 268 to 513 s each on 16 vCPUs (AMD EPYC, Intel Xeon)."]}